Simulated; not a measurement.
{"material": "amorphous Hf₆₁Nb₃₄Si₅ oxide", "nominal_atomic_percent": {"Hf": 19.24, "Nb": 10.73, "O": 68.45, "Si": 1.58}, "how_its_cells_were_made": "The learned potential PET-MAD-S 1.6 cooled 6 melts of about 100 atoms (starting temperature 4200 to 4500 K) at 92 to 99 K/ps, with its pressure corrected to DFT's, to 45% of their starting temperature, and then to 300 K in a few ps. VASP, in r²SCAN+rVV10 without spin, then relaxed each glass's atoms and volume at 0 K. Springs kept the hot anions from pairing. So fast a quench leaves more disorder than a real glass has, and the composition may really crystallise or unmix.", "cell": "Number 4 of 6. One cell's values scatter about the glass's.", "atoms_in_the_cell": {"Hf": 19, "Nb": 10, "O": 67, "Si": 2}, "structure": {"method": "A learned potential's quench, last relaxed in r²SCAN+rVV10 by our DFT code.", "cubic_cell_side_angstrom": 10.656, "positions_angstrom": {"Hf": [[7.1, 0.49, 0.05], [1.73, 7.78, 5.85], [10.44, 2.2, 10.61], [1.16, 0.9, 2.53], [10.28, 5.33, 5.67], [9.62, 8.27, 3.94], [7.23, 4.33, 0.42], [0.01, 5.68, 10.07], [7.48, 2.91, 5.45], [9.92, 9.15, 0.62], [2.82, 7.69, 10.58], [4.21, 3.72, 5.61], [2.01, 4.24, 2.43], [2.1, 8.59, 2.86], [1.26, 10.3, 8.63], [9.56, 8.07, 7.92], [4.61, 10.23, 8.3], [7.18, 7.0, 2.65], [6.9, 9.76, 5.38]], "Nb": [[6.09, 2.48, 8.51], [7.95, 5.29, 8.1], [6.42, 8.06, 10.11], [1.44, 3.04, 7.83], [9.57, 4.35, 2.78], [4.92, 9.85, 2.02], [3.41, 6.09, 8.01], [8.76, 0.67, 7.73], [3.05, 0.62, 5.42], [5.26, 2.54, 2.81]], "O": [[8.29, 9.46, 7.03], [9.98, 7.49, 5.9], [2.97, 5.97, 1.9], [3.78, 8.28, 1.59], [4.54, 5.32, 6.73], [0.28, 5.15, 1.38], [8.61, 10.17, 4.09], [8.9, 1.24, 9.68], [6.73, 2.45, 10.39], [5.44, 6.27, 3.12], [5.56, 9.85, 3.71], [1.56, 5.86, 6.3], [9.35, 6.08, 3.82], [7.9, 9.19, 10.25], [4.44, 1.65, 4.62], [0.11, 3.61, 6.71], [8.97, 8.0, 2.03], [2.78, 2.51, 6.42], [0.35, 3.76, 9.45], [1.71, 1.38, 4.4], [5.63, 8.52, 8.49], [8.04, 2.62, 7.65], [2.72, 4.26, 8.34], [4.48, 1.64, 8.79], [5.65, 3.82, 1.61], [8.75, 4.88, 9.84], [3.39, 4.79, 4.05], [5.66, 0.98, 1.64], [0.43, 0.27, 0.54], [2.86, 9.39, 9.52], [8.42, 0.15, 1.56], [3.32, 7.43, 4.15], [7.62, 7.08, 8.39], [1.16, 8.19, 0.97], [1.11, 2.66, 1.46], [10.0, 9.77, 9.08], [6.38, 4.45, 8.95], [1.76, 6.44, 9.39], [6.31, 8.53, 1.58], [10.47, 0.86, 7.21], [6.76, 6.4, 0.33], [7.34, 1.77, 3.51], [7.5, 7.97, 4.44], [7.68, 0.94, 5.98], [0.67, 4.42, 3.86], [6.67, 0.52, 8.6], [8.09, 4.9, 6.27], [3.0, 10.47, 2.39], [5.37, 9.92, 10.53], [1.34, 1.61, 9.14], [4.32, 6.65, 9.6], [7.88, 5.13, 2.2], [9.86, 7.5, 9.98], [5.15, 10.23, 6.36], [9.9, 5.91, 7.88], [9.98, 1.59, 3.04], [2.77, 0.07, 7.29], [3.43, 2.72, 2.47], [3.3, 7.73, 7.17], [0.84, 8.72, 7.42], [0.85, 7.48, 3.97], [9.08, 3.6, 4.44], [5.89, 3.68, 4.33], [5.74, 2.97, 6.7], [0.29, 9.7, 2.88], [9.0, 3.24, 1.16], [2.37, 9.57, 4.86]], "Si": [[8.58, 0.79, 3.07], [3.88, 6.19, 3.3]]}}, "density": {"method": "The volume that VASP's r²SCAN+rVV10 gave after the learned potential's quench.", "known_error": "It was 4% from the measured density (root mean square) in 45 oxide glasses and dense films.", "g_per_cm3": 7.48}, "thermal_conductivity": {"method": "Calculated by the harmonic theory of Allen and Feldman, in r²SCAN+rVV10 without spin, by our plane-wave PAW DFT code. That relaxed the cell's atoms again at its volume, to 0.003 eV/Å, and found its force constants by perturbation theory, at 500 eV and Γ. They were interpolated to 4×4×4 wavevectors, with the long-ranged forces of the Born charges. A mode's diffusivity sums its couplings to the others by the heat flux, and we gave that sum's delta function a Gaussian's standard deviation of 1.2 meV, which is four spacings of the lower half of the modes. The modes have Bose–Einstein statistics, and the structure is frozen at every temperature. Anharmonicity, the long free paths of sound waves, any electrons' heat and a film's interfaces are left out.", "known_error": "It usually reads low, and it failed its check on films. For about 55 bulk oxide glasses at room temperature, it gave a median 0.8 of the measured value, and 0.65 to 1.1 for eight in ten. About a quarter of those were measured as diffusivities, which we multiplied by our own heat capacities. For 19 oxide and nitride films the median was 0.8 too, but that range was 0.5 to 1.6, and it predicted the changes between one laboratory's films no better than assuming none. In–Zn and In–Ga–Zn oxides read 0.45 to 0.75, and no oxide of Hf or Zr could be checked. Other temperatures are nearly unchecked, and the cold values can be much lower still, as Si₃N₄'s was at 100 K.", "at_300_k_w_per_m_k": 0.822, "along_x_y_and_z_at_300_k_w_per_m_k": [0.745, 0.871, 0.849], "by_temperature_w_per_m_k": {"100 K": 0.395, "150 K": 0.55, "200 K": 0.669, "250 K": 0.757, "300 K": 0.822, "400 K": 0.905, "500 K": 0.952, "600 K": 0.981}}, "dielectric_response": {"method": "Perturbation theory in r²SCAN+rVV10 by our DFT code, on a shifted 2×2×2 mesh, with the ions' part from the harmonic modes at Γ. One soft mode can dominate that part in a cell.", "known_error": "These weren't themselves checked against measurements. In 356 oxide cells both constants were a median 2% above those of a method in VASP, whose static constant erred by about 25% against measured oxides. That one was 1.6 to 1.8 times too high for five of nine films with much La or Zr, and only 0.4 to 0.6 of the four highest measured constants, those of Nb₂O₅, SrTa₂O₆, LaLuO₃ and a bismuth borate.", "electronic_dielectric_constant": 4.53, "static_dielectric_constant": 21.2, "mean_born_charges_e": {"Hf": 5.22, "Nb": 5.82, "O": -2.46, "Si": 3.63}}, "run_times": ["r²SCAN+rVV10 relaxation, perturbation theory with a field and Allen–Feldman sums in our DFT code (98 atoms): 713 s on 16 vCPUs (AMD EPYC)."]}